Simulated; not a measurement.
{"formula": "HfVRh4Zn2", "space_group": "P4/mmm", "property": "Bader charges", "method": {"name": "r²SCAN, with Bader's analysis of the density", "program": "our DFT code", "known_error": "In our tests on over 100 crystals, our DFT code's and VASP's mean charges of an element differed by 0.01 e in the median, and by about 0.3 e at most, in perchlorates, where our DFT code's match a calculation with all the electrons."}, "notes": ["Sites are numbered by element in the order of the structure's list, and are given only where an element's atoms differ by 0.05 e or more.", "A Bader charge is not an oxidation state: in a salt it's usually smaller, and in an alloy it also counts how the atoms share the space.", "Our own script averages the atoms' charges, and gives any maximum of the density on a bond between two like atoms of a non-metal or metalloid to those atoms.", "Electrons between the atoms, as in an electride, count as an atom's unless the density has a maximum there.", "The values leave out spin–orbit coupling.", "The remaining notes are on the crystal's structure and ground state.", "r²SCAN can give a metal moments that are too large, or that the real one lacks, and can choose the wrong order."], "caution": "The crystal's structure or ground state is in some doubt; see the notes after the results.", "structure": {"cell": {"a": 4.291, "c": 6.19}, "sites": [["Hf", "1a", 0, 0, 0], ["V", "1d", 0.5, 0.5, 0.5], ["Rh", "4i", 0, 0.5, 0.2645], ["Zn", "1b", 0, 0, 0.5], ["Zn", "1c", 0.5, 0.5, 0]], "relaxed_in": "r²SCAN", "starting_structure": "a calculated one from the Open Quantum Materials Database"}, "values": {"mean_charges_e": {"Hf": 1.73, "V": 1.27, "Rh": -0.89, "Zn": 0.28}, "charges_of_unlike_sites_e": {"Zn1": 0.35, "Zn2": 0.22}, "mean_basin_volumes_Å3": {"Hf": 12.0, "V": 9.4, "Rh": 17.5, "Zn": 11.3}}, "ground_state": {"method": "r²SCAN", "program": "our DFT code", "energy_above_hull_meV_per_atom": 16, "magnetic_order": "ferromagnetic", "kind_of_order_is_decided_in_this_method": false}, "notes_on_the_results": {"notes": ["The remaining notes are on the crystal's structure and ground state.", "The magnetic order is undecided, since the lowest states are too close to rank with confidence."]}, "run_times": {"this_property": ["Our DFT code, r²SCAN single point with Bader charges (8 atoms, 768 k-points, spin-polarised): 94 s on 4 vCPUs (AMD EPYC)."]}}